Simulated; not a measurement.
{"formula": "Sr2LaSi4", "space_group": "Immm", "property": "Bader charges", "method": {"name": "r²SCAN, with Bader's analysis of the density", "program": "our DFT code", "known_error": "In our tests on over 100 crystals, our DFT code's and VASP's mean charges of an element differed by 0.01 e in the median, and by about 0.3 e at most, in perchlorates, where our DFT code's match a calculation with all the electrons."}, "notes": ["Sites are numbered by element in the order of the structure's list, and are given only where an element's atoms differ by 0.05 e or more.", "A Bader charge is not an oxidation state: in a salt it's usually smaller, and in an alloy it also counts how the atoms share the space.", "Our own script averages the atoms' charges, and gives any maximum of the density on a bond between two like atoms of a non-metal or metalloid to those atoms.", "Electrons between the atoms, as in an electride, count as an atom's unless the density has a maximum there."], "values": {"mean_charges_e": {"Sr": 1.24, "La": 1.37, "Si": -0.96}, "charges_of_unlike_sites_e": {"Si1": -1.1, "Si2": -0.83}, "mean_basin_volumes_Å3": {"Sr": 20.9, "La": 24.0, "Si": 26.9}}, "structure": {"cell": {"a": 3.993, "b": 4.659, "c": 18.635}, "sites": [["Sr", "4i", 0, 0, 0.1828], ["La", "2b", 0, 0.5, 0.5], ["Si", "4i", 0, 0, 0.3646], ["Si", "4j", 0.5, 0, 0.4364]], "relaxed_in": "r²SCAN", "starting_structure": "a calculated one from the Alexandria database"}, "ground_state": {"method": "r²SCAN", "program": "our DFT code", "energy_above_hull_meV_per_atom": 21, "magnetic_order": "none"}, "run_times": {"this_property": ["Our DFT code, r²SCAN single point with Bader charges (7 atoms, 512 k-points): 27 s on 4 vCPUs (AMD EPYC)."]}}